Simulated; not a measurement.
{"formula": "Ho6OsO12", "space_group": "R-3", "property": "magnetic ground state among collinear orders", "method": {"name": "r²SCAN", "program": "our DFT code", "known_error": "On insulators without a U in our tests, it told rightly whether a magnet has a net moment or is an antiferromagnet in 124 of 135, missed measured ordered moments by 0.4 μB on average, and gave an order to 9 of 22 that really have none. Its competing phases and elements may have used any of our builds. Put on one zero, their energies agreed within 0.13 meV per atom in nine of ten, but about one magnetic run in fifty ended in another state."}, "notes": ["The moments are spins alone, and a site's is that within a sphere whose radius is about 0.4 of its atom's shortest bond. That holds only a third to three quarters of a 4d or 5d ion's spin.", "A label such as O2 counts that element's sites, in the structure's order.", "The values with spin–orbit coupling rest on a further run, with no atom moved and the spins started along c. All the others leave it out. That run, and the one without it on the same k-points, are VASP's in r²SCAN, since our DFT code can't add it with our PAW files that hold 4f electrons in the core. VASP's hold them there too.", "Ho is calculated as trivalent, with its 4f electrons held in the core, so their moment and levels are left out. Its PAW file is pslibrary's, regenerated with an added f projector that was set by agreement with VASP.", "The ground state's values with spin–orbit coupling are our DFT code's without it, plus the changes that VASP finds in r²SCAN, since our DFT code can't add it with our PAW files that hold 4f electrons in the core.", "The magnetic orders were compared without spin–orbit coupling, which is strong on Os, and can change which is lowest."], "caution": "Some of these results are doubtful; see the notes after them.", "structure": {"cell": {"a": 9.696, "c": 9.242}, "sites": [["Ho", "18f", 0.0422, 0.2547, 0.6436], ["Os", "3a", 0, 0, 0], ["O", "18f", 0.0328, 0.2232, 0.4003], ["O", "18f", 0.0391, 0.1855, 0.8886]], "relaxed_in": "r²SCAN", "starting_structure": "a calculated one from the Alexandria database"}, "values": {"magnetic_order_without_4f_moments": "antiferromagnetic", "kind_of_order_is_decided_in_this_method": false, "net_moment_without_4f_moments_μB_per_formula_unit": 0.0, "site_moments_without_4f_moments_μB": {"Os": [0.9, -0.9], "O2": [0.1, -0.1, 0.06, -0.06]}, "with_spin_orbit": {"sizes_of_spin_moments_without_4f_moments_μB": {"Os": 0.86}, "net_spin_moment_without_4f_moments_μB_per_formula_unit": 0.08}, "without_it_on_the_same_k_points": {"sizes_of_spin_moments_without_4f_moments_μB": {"Os": 0.9}, "net_spin_moment_without_4f_moments_μB_per_formula_unit": 0.0}, "list_of_orders_from_another_structure_or_filling": [{"order": "the ground state's order (spins opposed in none of the Os–Os pairs at 6.36 Å, none at 6.38 Å and all at 6.43 Å)", "energy_meV_per_magnetic_atom": -0.5}, {"order": "parallel spins", "energy_meV_per_magnetic_atom": 0}, {"order": "spins opposed in all of the Os–Os pairs at 6.36 Å, none at 6.38 Å and none at 6.43 Å", "energy_meV_per_magnetic_atom": 1.3}, {"order": "spins opposed in none of the Os–Os pairs at 6.36 Å, all at 6.38 Å and none at 6.43 Å", "energy_meV_per_magnetic_atom": 1.9}]}, "ground_state": {"method": "r²SCAN", "program": "our DFT code", "energy_above_hull_meV_per_atom": 0}, "notes_on_the_results": {"notes": ["By their coarse meshes of k-points, the list's energies can be several meV off.", "The runs in the list of orders had another structure, spin state or filling of the orbitals than the ground state, so their energies don't measure the coupling of its spins.", "The magnetic order is undecided, since the lowest states are too close to rank with confidence. One of them has a net moment of 2.0 μB per formula unit, and the values are for another. Spins are opposed in 1/3 of the Os–Os pairs at 6.39 Å and in 2/3 at 8.32 Å. The spins form alternating (101) layers, 6.2 Å apart. With its spins parallel, the net moment is 2.00 μB per formula unit, which counts the spin outside the spheres too.", "This is the lowest state found from 12 collinear starts. The list's distances and energies, per Os, are from rougher runs with fewer k-points, on one structure close to the final one. With the two compared states relaxed and with the full k-points, this state lies 0.5 meV per Os below parallel spins. In the rougher runs, an opposed order at −0.5 meV per Os has a gap in r²SCAN that is 0.10 eV wider than parallel spins'. The list leaves out further states, from +3.0 up.", "Parallel spins gain 52 meV per Os on leaving the crystal's symmetry, under which the electrons share a degenerate level's orbitals equally. That comes from filling some of those orbitals rather than others, together with the distortion, and mostly from the filling if the atoms hardly move. The comparison of the orders allows for it.", "A distortion to a lower symmetry strains the crystal by up to 0.8% and shifts atoms by up to 0.04 Å, which is averaged out in the structure that is given. Before that averaging, Os has 6 O (4 at 1.92 and 2 at 1.98 Å).", "The ground state's band edges weren't searched for again with spin–orbit coupling, so its gap with that may be too wide.", "Without a U, the gap in r²SCAN of a compound with moments on an open d shell can be several times too narrow."]}}